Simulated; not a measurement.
{"formula": "Ca3Mg2Cu2P4", "space_group": "P-3m1", "property": "band gap", "method": {"name": "HSE06, without phonons or spin–orbit coupling, but for the values that name the coupling", "program": "dft", "known_error": "In our tests on 80 compounds of Cu or Ag, HSE06 missed the measured gap by 0.35 eV on average, and was usually too narrow."}, "notes": ["HSE06's band edges were sought on its k-mesh, at points where the ground state's bands lie at or near their edges, and where its own levels pointed to a narrower gap. So a place that symmetry doesn't fix is usually taken from those bands, and is only rough.", "Coordinates of k are in the reciprocal axes of the conventional cell."], "structure": {"cell": {"a": 4.104, "c": 14.827}, "sites": [["Ca", "1a", 0, 0, 0], ["Ca", "2c", 0, 0, 0.2617], ["Mg", "2d", "1/3", "2/3", 0.4369], ["Cu", "2d", "1/3", "2/3", 0.8685], ["P", "2d", "1/3", "2/3", 0.1309], ["P", "2d", "1/3", "2/3", 0.6175]], "relaxed_in": "r²SCAN", "starting_structure": "a calculated one, made by putting other elements into a structure from the Materials Project or the Crystallography Open Database and relaxing it with the learned potential PET-OMat"}, "values": {"band_gap_eV": 0.96, "gap_type": "indirect", "valence_top_at": "Γ", "conduction_bottom_at": "near k = (0.49, 0, 0.25)", "least_direct_gap_eV": 1.99, "least_direct_gap_at": "Γ", "band_gap_with_spin_orbit_eV": 0.94}, "ground_state": {"method": "r²SCAN", "program": "dft", "energy_above_hull_meV_per_atom": 16, "band_gap_eV": 0.55, "magnetic_order": "none"}, "notes_on_the_results": {"notes": ["The gap with spin–orbit coupling is HSE06's, less the 0.02 eV that the coupling takes from the gap in r²SCAN on this structure."]}, "run_times": {"this_property": ["HSE06 single point with band energies (11 atoms, 98 k-points, bands at 4 k-points): 40 s on 16 vCPUs (AMD EPYC).", "r²SCAN+SOC single point with band energies (11 atoms, 98 k-points, with a search for the band edges over many further k-points): 16 s on 16 vCPUs (AMD EPYC).", "Together these used 15 vCPU-minutes.", "Of these, the runs added for a study of the band edges with spin–orbit coupling (methods run: r²SCAN+SOC) used 4.3 vCPU-minutes.", "A calculation may also rest on runs that weren't added for it."]}}